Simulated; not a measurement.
{"formula": "Y3CoIn3Ge2", "space_group": "P-62m", "property": "Bader charges", "method": {"name": "r²SCAN, with Bader's analysis of the density", "program": "our DFT code", "known_error": "In our tests on over 100 crystals, our DFT code's and VASP's mean charges of an element differed by 0.01 e in the median, and by about 0.3 e at most, in perchlorates, where our DFT code's match a calculation with all the electrons."}, "notes": ["A Bader charge is not an oxidation state: in a salt it's usually smaller, and in an alloy it also counts how the atoms share the space.", "Our own script averages the atoms' charges, and gives any maximum of the density on a bond between two like atoms of a non-metal or metalloid to those atoms.", "Electrons between the atoms, as in an electride, count as an atom's unless the density has a maximum there.", "The remaining notes are on the crystal's structure and ground state.", "r²SCAN puts the magnetic metals Cr, Fe and Co too low in energy beside many of their compounds, so one that has been made can seem unstable, most of all where that element is among its competing phases.", "r²SCAN can give a metal moments that are too large, or that the real one lacks, and can choose the wrong order."], "structure": {"cell": {"a": 7.269, "c": 4.234}, "sites": [["Y", "3f", 0.4002, 0, 0], ["Co", "1a", 0, 0, 0], ["In", "3g", 0.7602, 0, 0.5], ["Ge", "2d", "1/3", "2/3", 0.5]], "relaxed_in": "r²SCAN", "starting_structure": "a calculated one from the Alexandria database"}, "values": {"mean_charges_e": {"Y": 1.58, "Co": -0.85, "In": -0.24, "Ge": -1.59}, "mean_basin_volumes_Å3": {"Y": 16.6, "Co": 18.1, "In": 23.2, "Ge": 28.0}}, "ground_state": {"method": "r²SCAN", "program": "our DFT code", "energy_above_hull_meV_per_atom": 28, "magnetic_order": "antiferromagnetic"}, "run_times": {"this_property": ["Our DFT code, r²SCAN single point with Bader charges (18 atoms, 294 k-points, spin-polarised): 57 s on 16 vCPUs (AMD EPYC)."]}}